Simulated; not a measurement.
{"material": "amorphous C₄₃H₃₂Si₁₅B₁₀ at 2.327 g/cm³", "nominal_atomic_percent": {"B": 10.0, "C": 43.0, "H": 32.0, "Si": 15.0}, "how_its_cells_were_made": "Learned potentials (NEPs) cooled 6 melts of about 129 atoms (starting temperature 3900 to 4000 K) at 8.5 to 140 K/ps, at the stated density. Of several coolings of each, the amorphous one of lowest energy was annealed by the learned potential PET-MAD. The amorphous ones were 6 from the NEP fitted to PBEsol. VASP, in r²SCAN+rVV10 without spin, then relaxed each glass's atoms at 0 K. Springs hindered gas molecules from forming while it was hot. The density is an input. So fast a quench leaves far more dangling bonds than a real film has, and the composition may really crystallise or unmix.", "cell": "Number 2 of 6. One cell's values scatter about the glass's.", "atoms_in_the_cell": {"B": 13, "C": 55, "H": 41, "Si": 19}, "structure": {"method": "A learned potential's quench, last relaxed in r²SCAN+rVV10 by our DFT code.", "cubic_cell_side_angstrom": 9.94, "positions_angstrom": {"B": [[8.24, 9.12, 1.22], [9.58, 0.25, 9.24], [4.54, 4.91, 2.1], [7.31, 4.48, 4.66], [5.93, 3.29, 9.01], [5.89, 8.37, 4.24], [4.69, 2.08, 7.27], [0.76, 3.04, 9.41], [3.42, 4.04, 8.51], [9.66, 8.68, 8.47], [7.92, 2.22, 3.5], [8.47, 1.23, 1.85], [9.84, 6.96, 1.63]], "C": [[6.14, 8.49, 8.49], [3.25, 5.18, 2.87], [0.34, 3.93, 2.19], [0.71, 1.38, 8.91], [8.35, 3.96, 8.91], [5.4, 9.77, 3.82], [0.9, 8.41, 7.43], [5.73, 3.96, 1.95], [6.86, 8.3, 5.42], [2.69, 9.84, 4.34], [4.93, 3.92, 4.83], [3.99, 1.73, 3.22], [3.27, 1.54, 7.05], [9.63, 8.52, 1.68], [6.49, 2.04, 0.88], [1.95, 1.13, 2.18], [5.36, 6.06, 6.47], [2.48, 8.66, 2.33], [9.26, 1.33, 3.17], [3.49, 8.78, 1.47], [7.44, 3.87, 6.1], [4.82, 3.49, 7.99], [4.11, 0.22, 1.13], [2.46, 5.83, 5.55], [1.88, 9.79, 3.05], [2.97, 5.53, 8.44], [5.58, 3.11, 0.63], [1.02, 6.64, 0.53], [7.76, 5.28, 1.26], [5.32, 7.1, 3.52], [4.16, 0.36, 9.51], [9.72, 8.26, 4.59], [8.94, 1.12, 6.29], [8.43, 0.6, 0.42], [9.86, 4.05, 8.38], [7.12, 4.34, 2.18], [3.4, 1.43, 1.85], [7.95, 3.9, 3.28], [9.74, 3.53, 0.85], [5.95, 1.22, 6.97], [3.24, 4.7, 1.4], [3.89, 8.19, 7.15], [9.27, 4.73, 3.04], [1.61, 3.08, 4.66], [4.07, 0.55, 4.17], [6.86, 1.64, 2.18], [6.82, 8.6, 1.37], [2.51, 3.07, 9.26], [8.79, 7.29, 8.68], [7.25, 1.4, 9.72], [8.75, 5.98, 2.27], [6.67, 6.07, 0.54], [8.73, 4.54, 0.3], [4.0, 7.61, 0.68], [7.42, 2.69, 8.72]], "H": [[0.68, 7.56, 6.79], [8.62, 0.7, 5.34], [3.26, 2.4, 3.66], [2.14, 9.09, 9.68], [0.65, 1.46, 7.82], [2.59, 2.31, 6.71], [7.4, 9.2, 5.66], [7.27, 1.94, 4.5], [3.2, 8.86, 6.68], [9.15, 0.32, 7.0], [9.48, 8.64, 5.57], [8.31, 7.07, 7.71], [8.08, 4.56, 6.65], [1.83, 8.13, 7.94], [9.14, 2.61, 1.0], [5.77, 0.45, 6.23], [8.97, 7.53, 4.29], [2.79, 8.82, 4.72], [1.89, 5.44, 8.22], [2.15, 0.45, 5.1], [0.82, 3.61, 5.2], [7.76, 4.73, 8.39], [1.9, 2.26, 5.29], [9.83, 1.7, 6.08], [6.08, 5.41, 9.83], [7.52, 7.43, 5.48], [2.12, 7.67, 2.6], [2.37, 6.66, 4.84], [2.87, 6.19, 2.92], [0.73, 7.73, 4.66], [1.46, 5.63, 5.93], [6.14, 0.49, 4.29], [4.28, 0.98, 5.14], [3.2, 0.65, 6.45], [4.23, 7.23, 3.55], [1.37, 0.93, 1.26], [1.21, 4.57, 2.08], [0.07, 3.94, 7.3], [8.13, 6.56, 2.96], [1.18, 9.25, 6.79], [9.74, 5.04, 3.98]], "Si": [[5.72, 7.83, 6.84], [5.66, 4.26, 6.55], [5.48, 2.77, 3.39], [4.3, 8.5, 8.95], [9.78, 5.78, 9.28], [5.95, 0.39, 8.67], [0.87, 8.5, 0.21], [3.04, 4.37, 4.52], [2.79, 6.12, 0.29], [7.57, 2.18, 6.91], [7.24, 7.63, 9.59], [3.53, 2.99, 0.78], [0.86, 2.4, 3.08], [5.65, 7.18, 1.64], [0.03, 9.49, 3.24], [3.57, 6.38, 6.92], [5.75, 5.72, 4.65], [5.81, 0.04, 2.0], [2.63, 1.3, 8.76]]}}, "density": {"method": "It's an input.", "g_per_cm3": 2.33}, "pressure": {"method": "The static pressure at that density, in r²SCAN+rVV10 by our DFT code.", "known_error": "It was within 1.5 GPa of VASP's in 19 films. It depends on the quench, and isn't a prediction of a deposited film's stress.", "gpa": 6.4}, "thermal_conductivity": {"method": "Calculated by the harmonic theory of Allen and Feldman, in r²SCAN+rVV10 without spin, by our plane-wave PAW DFT code. That relaxed the cell's atoms again at its volume, to 0.003 eV/Å, and found its force constants by perturbation theory, at 500 eV and the k-point (¼, ¼, ¼). They were interpolated to 4×4×4 wavevectors. The long-ranged forces of the Born charges are left out in this cell, where the filled and empty levels at that k-point, which may be a defect's, lie within 0.5 eV, and the levels there are smeared by 0.05 eV. A mode's diffusivity sums its couplings to the others by the heat flux, and we gave that sum's delta function a Gaussian's standard deviation of 2.1 meV, which is four spacings of the lower half of the modes. The modes have Bose–Einstein statistics, and the structure is frozen at every temperature. Anharmonicity, the long free paths of sound waves, any electrons' heat and a film's interfaces are left out.", "known_error": "It failed its check, and can read far too low. For 17 films of silicon nitride, silicon and carbon at room temperature, it gave a median 0.7 of the measured value, and 0.4 to 1.0 for eight in ten. It told them apart no better than one constant does. Hydrogenated silicon came out at a third of the measured value, and a bulk diamond-like carbon at under a tenth. Three carbon films read 0.8 to 1.5 at room temperature, and 0.4 to 0.9 at 100 K.", "cautions": ["Some of these results are doubtful; see the notes after them."], "at_300_k_w_per_m_k": 1.02, "along_x_y_and_z_at_300_k_w_per_m_k": [0.944, 1.18, 0.939], "by_temperature_w_per_m_k": {"100 K": 0.396, "150 K": 0.624, "200 K": 0.796, "250 K": 0.924, "300 K": 1.02, "400 K": 1.15, "500 K": 1.23, "600 K": 1.28}, "notes_on_the_results": {"cautions": ["In this cell, halving or doubling the Gaussian changes the value at 100 K by 17%."]}}, "run_times": ["r²SCAN+rVV10 relaxation, perturbation theory and Allen–Feldman sums in our DFT code (128 atoms): 539 s on 16 vCPUs (AMD EPYC)."]}